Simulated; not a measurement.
{"formula": "MoO3", "space_group": "Pc", "property": "band gap under pressure", "method": {"name": "r²SCAN+rVV10, from cells of slightly less and more volume with the shape and atoms relaxed, at 0 K", "program": "dft", "known_error": "In our tests of r²SCAN on nine mostly stiff crystals without moments, the gap's dE/d ln V was on average 1.0 eV from the measured one and its dE/dP 7 meV per GPa, though a soft crystal's error per GPa can be many times that."}, "notes": ["The remaining notes are on the crystal's structure and ground state.", "The gap in r²SCAN+rVV10 is typically 20 to 30% too narrow, by our tests."], "caution": "Some of these results are doubtful; see the notes after them.", "values": {"gap_slope_with_pressure_meV_per_GPa": null, "gap_slope_with_log_volume_eV": null, "least_direct_gap_slope_with_log_volume_eV": null, "hydrostatic_bulk_modulus_GPa": null}, "structure": {"cell": {"a": 8.181, "b": 4.887, "c": 5.328, "beta": 108.12}, "sites": [["Mo", "2a", 0, 0.2286, 0], ["Mo", "2a", 0.5009, 0.2693, 0.7111], ["O", "2a", 0.1972, 0.0832, 0.0931], ["O", "2a", 0.3978, 0.507, 0.939], ["O", "2a", 0.5168, 0.0232, 1.016], ["O", "2a", 0.7051, 0.3889, 0.8134], ["O", "2a", 0.8939, 0.0226, 0.1845], ["O", "2a", 1.023, 0.4658, 0.7001]], "relaxed_in": "r²SCAN+rVV10", "starting_structure": "a calculated one from the Materials Project"}, "ground_state": {"method": "r²SCAN+rVV10", "program": "dft", "energy_above_hull_meV_per_atom": 81, "band_gap_eV": 1.46, "magnetic_order": "none"}, "notes_on_the_results": {"notes": ["Under pressure the cell's shape doesn't follow smoothly, so the numbers that follow may be far off, and don't count as results. With 2% less and more volume (steps of 0.02 in ln V), and the shape and atoms relaxed, the pressure changes by +0.65 and −0.46 GPa, which is a bulk modulus of 27.9 GPa. Each 1% of volume changes a by 0.68%, b by 0.39% and c by −0.09%, and the angles too. The r²SCAN+rVV10 gap changes by +86 meV when squeezed and by −82 meV when stretched, so dE/d ln V is −4.22 eV and dE/dP is 151.2 meV per GPa. The least direct gap changes by +88 meV when squeezed and by −84 meV when stretched, so its dE/d ln V is −4.32 eV and its dE/dP is 154.6 meV per GPa.", "In this method a strain lowers the structure's energy, so it is mechanically unstable, and these results are for it with its symmetry kept.", "The remaining notes are on the crystal's structure and ground state.", "The crystal's relaxation moved far from the starting structure.", "Started from a learned potential's guess instead, DFT relaxes the crystal into another form, with space group Pc and 12.95 Å³ per atom, which is 64 meV per atom lower.", "The crystal lies 81 meV per atom above another structure of this formula, in space group P2_1/c.", "Another structure of this formula, a measured one (COD 9014987) in space group Pnma, lies 57 meV per atom below the crystal."]}, "run_times": {"this_property": ["r²SCAN+rVV10 relaxation in a fixed cell, 9 runs (16 atoms, 192 k-points): from 18 s (1 step) to 48 s (7 steps) on 16 vCPUs (AMD EPYC), summing to 4.7 min.", "r²SCAN+rVV10 single point with band energies, 3 runs (16 atoms, 48 k-points, bands at 68 k-points): 8 to 10 s each on 16 vCPUs (AMD EPYC), summing to 27 s.", "Together these used 83 vCPU-minutes."]}}